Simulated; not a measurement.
{"what": "Modifying a surface, as before an etch: added Cl, on bare Al(111)", "coverage": "4 Cl atoms in the cell, which is 4.8 per nm², or 1/3 for each (1×1) cell of the unreconstructed face", "series": "The coverage changes, through 1, 3, 4, 6, 9 and 12 in the cell.", "method": "Plane-wave PAW DFT in our DFT code, with a smooth cutoff centred on 570 eV, a shifted 4×4 mesh, a dipole correction, and Gaussian smearing of 0.2 eV, extrapolated to zero. Slabs and gases were relaxed in r²SCAN+rVV10. RPBE and rev-vdW-DF2 are single points on the r²SCAN+rVV10 structures and lattice, and of those only rev-vdW-DF2 has dispersion. The cell keeps the untreated lattice, so a modified layer can be strained. Energies have no zero-point, thermal or spin–orbit terms, and none is a barrier. Each slab's energy had a search for lower electronic states, spin-polarised ones included. Each gas is the lowest of a few shapes, in each functional's own lowest spin, which needn't be the measured ground state.", "starting_surface": "Al₆₀, over 82.7 Å². The slab was cut from the bulk crystal, with 5 atomic layers. The lowest 2 are held at the bulk's places.", "search": "Basin hopping with short anneals, on the learned potentials PET-MAD-XS and PET-MAD-S (1.6), which have no spin, tried 6,603 structures, with the added atoms on the surface, in its bonds and beneath it. From the lowest, 400 more were tried on another learned potential. In at least one round the lowest there didn't count, as part of its layer had come off or stood too high. The lowest structures at a lower coverage (repeated at other sites) and with other added elements were also tried here, first on a learned potential. The surface's own atoms could move, but none was added or lost. A structure didn't count if a molecule had come off, if two like added atoms had bonded, if one lay among the held atoms, or if it stood over 6 Å above the starting top. DFT calculated 20 of them and relaxed 18, with PET-MAD-S choosing the optimiser's steps. DFT ranked them without spin, apart from the few that had a search for lower states. The lowest in this cell needn't be the real surface's form, nor one that it can reach.", "known_errors": "This kind's check against measurements passed for structures, and missed for energies and levels. In r²SCAN+rVV10, 25 bond lengths of adatoms on metals, Si and Ge were off by a mean 1.3% (0.03 Å), and the commonest site was right in all 30 layers, though for I on Ni(100) the lowest structure was a rebuilt one, and not the measured overlayer. It overbound H, O, Cl and I on metals by a mean 12% of the bond to the free atom (0.41 eV in 14 cases, against a mark of 8%), and by 28% in the four with a halogen. On those 14, rev-vdW-DF2 erred by 12% and RPBE by 5%. They take the lowest calculated coverage, which can be below the measured one. In r²SCAN+rVV10, eight changes of a work function, ionisation energy or electron affinity were off by a mean 38% (0.51 eV, against a mark of 25%), and 11 of 12 measured signs were right. The largest error was 87% (2.6 eV), for O on diamond, where the search found a rebuilt layer that the real surface needn't have. Against nine measured enthalpies of reactions among main-group gases, the bare electronic energies were off by a mean 2% (0.16 eV) in r²SCAN+rVV10, 8% in RPBE, 5% in rev-vdW-DF2 and 2% in HSE06. Against four of tungsten's fluorides, which also lack spin–orbit coupling, r²SCAN+rVV10 overbound by a mean 7% (0.9 eV). Removal energies haven't been checked against measurements, and aren't etch rates. They can jump by several eV between coverages, with how well the hole heals. Of about 1,600 whose remaining atoms another calculation also reached, a fifth were over 10% lower with the rest in its lowest known form. RPBE's removal energies can be far below the others'. In one test each on Si, TiN and HfO₂, relaxing the slabs in RPBE at its own volume raised them by 1, 5 and 19% (up to 0.65 eV), which closed under a fifth of that difference. A second search, twice as hard and from another seed, ended over 0.05 eV a cell above or below the first in 3 of 78 plain overlayers, and in 33 of 76 rebuilt layers. Those 33 differed by a median 3% of the mean reaction energy (0.04 eV), and four by over 10%. On the same structures and one k-point, VASP differed from our DFT code by a mean 0.7% in both 173 reaction energies (0.01 eV) and 100 removal energies (0.03 eV). Lower structures can still have been missed. A rebuilt layer's shift of levels depends on the structure that its search ended in, which all the methods share. In 76 such layers a second search moved it by a mean 22% (0.24 eV) in r²SCAN+rVV10, and by up to 2 eV, with a change of sign. It moved 78 plain overlayers' shifts by a mean 4%, and seven of those by 0.05 to 0.5 eV.", "lowest_structure_in_r²SCAN+rVV10": "Back bonds broken in the cell: 9. Added atoms that lie beneath a neighbour: 3. Atoms other than H, N, O, S and halogens that lie over 1.2 Å from the starting places that they best match: 1 Al (up to 5.5 Å; 1 lifted by over 1.5 Å, and at most 3.6).", "reaction_energies_eV (negative is downhill)": [{"reaction": "1/2 Cl₂(g) → Cl(surface)", "mean_from_the_starting_surface": {"r²SCAN+rVV10": -2.27, "RPBE": -1.89, "rev-vdW-DF2": -2.17}, "methods_on_its_sign": "they agree", "mean_from_3_to_4_in_the_cell": {"r²SCAN+rVV10": -2.51, "RPBE": -2.19, "rev-vdW-DF2": -2.37}}, {"reaction": "Cl(g) → Cl(surface)", "mean_from_the_starting_surface": {"r²SCAN+rVV10": -3.58, "RPBE": -3.19, "rev-vdW-DF2": -3.58}, "methods_on_its_sign": "they agree"}, {"reaction": "HCl(g) → Cl(surface) + 1/2 H₂(g)", "mean_from_the_starting_surface": {"r²SCAN+rVV10": -1.31, "RPBE": -0.99, "rev-vdW-DF2": -1.31}, "methods_on_its_sign": "they agree"}], "taking_off_an_atom": {"about": "The energy to take one atom of the surface into the gas, alone or with ligands from within 5 Å. PET-MAD-S ranked up to 12 unlike atoms that have enough within that reach, mostly with only their own and the nearest others, and DFT relaxed what the easiest of those left behind. That had no further search, so each value is an upper bound on its reaction's energy in this cell. A lone atom was taken from a modified site. Bonds and moves are net changes, since a like atom can drop into the hole. Only these products were tried.", "from_this_surface": [{"leaves_as": "AlCl₃(g)", "its_unpaired_electrons_in_r²SCAN+rVV10": 0, "energy_eV": {"r²SCAN+rVV10": 1.23, "RPBE": 0.53, "rev-vdW-DF2": 1.26}, "methods_on_the_sign": "they agree", "bonds_cut": {"Al–Cl": 1}, "net_bonds_gained_by_the_rest": {"Al–Cl": 1}, "its_ligands": "It had 3 of its 3 ligands already.", "atoms_tried": 1, "largest_move_of_the_rest_Å": 1.46}, {"leaves_as": "AlCl(g)", "its_unpaired_electrons_in_r²SCAN+rVV10": 0, "energy_eV": {"r²SCAN+rVV10": 2.65, "RPBE": 1.99, "rev-vdW-DF2": 2.21}, "methods_on_the_sign": "they agree", "bonds_cut": {"Al–Cl": 3}, "net_bonds_gained_by_the_rest": {"Al–Cl": 3}, "its_ligands": "It had 1 of its 1 ligand already.", "atoms_tried": 8, "largest_move_of_the_rest_Å": 1.48, "with_the_rest_in_its_lowest_known_form": {"about": "Another calculation reached a lower structure of the remaining atoms, by taking AlCl₃ off the surface with added Cl (6 in the cell). Getting there from this one may take several hops, which weren't calculated.", "energy_eV": {"r²SCAN+rVV10": 2.13, "RPBE": 1.81, "rev-vdW-DF2": 1.9}}}], "from_the_starting_surface": [{"leaves_as": "Al(g)", "its_unpaired_electrons_in_r²SCAN+rVV10": 1, "energy_eV": {"r²SCAN+rVV10": 4.39, "RPBE": 3.73, "rev-vdW-DF2": 3.83}, "methods_on_the_sign": "they agree", "bonds_cut": {"Al–Al": 9}, "atoms_tried": 1, "largest_move_of_the_rest_Å": 0.04}]}, "the_modified_layer": {"about": "All in r²SCAN+rVV10, as means over each group. For the surface's own atoms, two numbers are the values before and after the modification. Bonds are judged by distance. A back bond joins two of the starting surface's atoms, other than H and terminal groups, and counts as broken once it's 25% longer or another atom has gone into it. ICOHP (more negative for a stronger covalent bond, and not a bond energy) and the bond order ICOBI come from our DFT code's own, still provisional projection, and compare only between bonds of the same elements. Bader's charges are left out where their basins are in doubt. Löwdin's depend on the projection, and show only trends.", "added_atoms": [{"atoms": "2 Cl, bonded to 1 Al, with at least one of those over 0.6 Å above it", "height_over_those_Å": -0.8, "Bader_charge_e": -0.86, "Löwdin_charge_e": -0.23, "Cl–Al": {"length_Å": 2.172, "ICOHP_eV": -5.89, "ICOBI": 0.7}}, {"atoms": "1 Cl, bonded to 1 Al", "height_over_those_Å": 2.07, "Bader_charge_e": -0.82, "Löwdin_charge_e": -0.29, "Cl–Al": {"length_Å": 2.079, "ICOHP_eV": -7.36, "ICOBI": 0.93}}, {"atoms": "1 Cl, bonded to 2 Al, with at least one of those over 0.6 Å above it", "height_over_those_Å": 0.82, "Bader_charge_e": -0.87, "Löwdin_charge_e": -0.21, "Cl–Al": {"length_Å": 2.41, "range_Å": [2.19, 2.63], "ICOHP_eV": -4.02, "ICOBI": 0.49}}], "lowest_and_highest_added_atom_over_the_starting_top_Å": [2.65, 5.67], "mean_distance_to_the_nearest_like_added_atom_Å": {"Cl": 3.48}, "the_surface's_atoms": [{"atoms": "1 Al, bonded to 1 Cl of the added atoms", "rise_Å": 0.06, "Bader_charge_e": [0.01, 0.31], "change_of_Löwdin_charge_e": 0.05, "back_bonds_an_atom": {"before": 9.0, "kept": 8.0, "broken": 1.0}, "kept_back_bonds": {"to": "Al", "length_Å": [2.835, 2.862], "ICOHP_eV": [-1.94, -1.99], "ICOBI": [0.3, 0.307]}}, {"atoms": "1 lifted Al, bonded to 4 Cl of the added atoms", "rise_Å": 3.6, "Bader_charge_e": [0.01, 2.47], "change_of_Löwdin_charge_e": 0.87, "back_bonds_an_atom": {"before": 9.0, "kept": 0.0, "broken": 9.0}}], "broken_back_bonds_in_the_cell": 9}, "levels_eV": {"work_function_before_and_after": {"r²SCAN+rVV10": [4.19, 5.19], "RPBE": [4.02, 5.05], "rev-vdW-DF2": [4.24, 5.27]}, "its_change": {"r²SCAN+rVV10": 1.0, "RPBE": 1.03, "rev-vdW-DF2": 1.03}}, "other_structures": {"others_that_r²SCAN+rVV10_relaxed_to_within_0.01_to_0.2_eV_a_cell": 5, "some_with_other_sites_or_bonds (which needn't be the next lowest)": [{"r²SCAN+rVV10_energy_above_this_one_eV_a_cell": 0.02, "added_atoms": "3 Cl bonded to 2 Al; 1 Cl bonded to 1 Al. Broken bonds of the surface's own: 7."}, {"r²SCAN+rVV10_energy_above_this_one_eV_a_cell": 0.5, "added_atoms": "2 Cl bonded to 1 Al; 2 Cl bonded to 2 Al. Broken bonds of the surface's own: 0."}]}, "structure": {"about": "Relaxed in r²SCAN+rVV10, in Cartesian Å, and without its 36 deepest atoms.", "cell": [[9.77, 0.0, 0.0], [-4.885, 8.461, 0.0], [0.0, 0.0, 29.0]], "added": ["Cl 2.97 5.61 16.97", "Cl 4.21 3.90 14.11", "Cl 4.10 7.36 14.09", "Cl 1.14 5.50 13.94"], "others": ["Al 3.11 5.59 14.89", "Al 4.12 4.22 11.42", "Al 4.07 7.06 11.41", "Al 1.63 5.63 11.36", "Al 1.62 0.03 11.24", "Al 1.61 8.43 11.24", "Al -3.25 5.65 11.24", "Al 4.09 1.40 11.24", "Al 6.54 2.80 11.23", "Al -0.82 1.43 11.22", "Al 1.66 2.81 11.21", "Al -0.84 7.06 11.20", "Al 0.79 4.25 8.98", "Al 3.25 5.65 8.96", "Al 5.68 7.04 8.94", "Al -1.62 2.84 8.94", "Al -1.62 5.62 8.94", "Al 5.69 4.22 8.93", "Al 3.26 8.45 8.93", "Al 3.27 2.82 8.93", "Al 5.71 1.40 8.91", "Al -1.62 8.45 8.91", "Al 0.81 1.42 8.91", "Al 0.82 7.04 8.90"]}, "run_times": ["r²SCAN+rVV10 relaxation of the starting surface in our DFT code, with other functionals' single points (60 atoms): 284 s on 16 vCPUs (AMD EPYC).", "r²SCAN+rVV10 relaxations of a gas in our DFT code, with other functionals' single points, 7 runs (1 to 4 atoms): 29 to 1,029 s each on 8 vCPUs (AMD EPYC).", "relaxations with the treatment undone, on the learned potential PET-MAD-S (1.6): 31 s on 32 vCPUs (Intel Xeon).", "r²SCAN+rVV10 relaxations of the surfaces that products leave behind, in our DFT code, with other functionals' single points, 2 runs (59 to 62 atoms): 225 to 1,012 s each on 32 vCPUs (AMD EPYC 9755, Intel Xeon).", "basin hopping on the learned potentials PET-MAD-XS and PET-MAD-S (1.6), 2 runs (64 atoms): 532 to 639 s each on 16 vCPUs (AMD EPYC, Intel Xeon).", "random changes to structures, with no calculation, 2 runs: 4 to 5 s each on 4 vCPUs (AMD EPYC).", "relaxations with a learned potential, and not DFT, 4 runs (64 atoms): 1 to 13 s each on one shared H100.", "r²SCAN+rVV10 relaxations of a coverage's candidates in our DFT code, with other functionals' single points (64 atoms): 1,135 s on 32 vCPUs (AMD EPYC)."]}